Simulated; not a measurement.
{"formula": "YZrW4", "space_group": "F-43m", "property": "relaxed structure and formation energy", "method": {"name": "r²SCAN", "program": "our DFT code", "known_error": "On alloys and other crystals with few anions or none in our tests, it missed measured formation enthalpies by 0.05 eV per atom and volumes by 1.5% on average. Its competing phases and elements may have used any of our builds. Put on one zero, their energies agreed within 0.13 meV per atom in nine of ten, but about one magnetic run in fifty ended in another state."}, "notes": ["A learned potential took the relaxation's first steps, and DFT finished it. No distortion of lower symmetry was looked for, except any that an order of spins or orbitals brings, so the crystal may be unstable against one.", "The values with spin–orbit coupling rest on a further run, with no atom moved. All the others leave it out. In our tests on six compounds, our DFT code and VASP differed by 0.01 eV per atom on average in the coupling's effect on the formation energy.", "The hull is built from a list of measured and predicted phases of these elements, in the same method. Most of those were relaxed by a learned potential and then loosely by DFT, which in a few left the potential's cell as it was.", "In our tests the cohesive energies of 22 transition metals missed by 0.4 eV per atom on average, and a compound carries its elements' errors in proportion.", "The states at the Fermi level are averaged over about 0.1 eV.", "Our list of phases has no other structure of this formula, so none was compared."], "structure": {"cell": {"a": 7.72}, "sites": [["Y", "4a", 0, 0, 0], ["Zr", "4c", 0.25, 0.25, 0.25], ["W", "16e", 0.6252, 0.6252, 0.6252]], "relaxed_in": "r²SCAN", "before_relaxation": {"source": "a calculated one from the Alexandria database", "space_group": "F-43m", "cell": {"a": 7.745}, "sites": [["Y", "4a", 0, 0, 0], ["Zr", "4c", 0.25, 0.25, 0.25], ["W", "16e", 0.6252, 0.6252, 0.6252]]}}, "values": {"formation_energy_eV_per_atom": 0.06, "energy_above_hull_meV_per_atom": 127, "cohesive_energy_eV_per_atom": 6.89, "band_gap_eV": 0.0, "states_at_fermi_level_per_eV_per_atom": 0.72, "unenhanced_sommerfeld_coefficient_mJ_per_K2_per_mol_of_atoms": 1.7, "density_g_per_cm3": 13.22, "volume_Å3_per_atom": 19.17, "magnetic_order": "none", "formation_energy_with_spin_orbit_eV_per_atom": 0.071, "band_gap_with_spin_orbit_eV": 0.0, "states_at_fermi_level_with_spin_orbit_per_eV_per_atom": 0.69, "dimensions_of_bonding": 3, "is_polar": false, "nearest_neighbours_Å": {"W–W": 2.73, "Y–W": 3.2, "Zr–W": 3.2}, "neighbours": {"Y": "12 W at 3.20 Å and 4 Zr at 3.34 Å", "Zr": "12 W at 3.20 Å and 4 Y at 3.34 Å", "W": "6 W at 2.73 Å, 3 Y at 3.20 Å and 3 Zr at 3.20 Å [icosahedron]"}, "lowest_mixture_of_other_formulas": [{"formula": "ZrW2", "space_group": "Fd-3m", "share_of_atoms": 0.5, "formation_energy_eV_per_atom": -0.135, "structure_is_from": "the Materials Project"}, {"formula": "W", "share_of_atoms": 0.333}, {"formula": "Y", "share_of_atoms": 0.167}], "energy_above_that_mixture_meV_per_atom": 127}, "notes_on_the_results": {"notes": ["The formation energy is relative to hcp Y (ferromagnetic in r²SCAN, unlike the real metal; the moments lower that metal by about 40 meV per Y atom), ω-Zr (lower in r²SCAN than its usual form) and bcc W.", "No lower state came from starting with parallel or opposed spins."]}, "run_times": {"relaxation_and_ground_state": ["The learned potential PET-MAD, first guess at the structure, which DFT may not use (6 atoms): 12 s on 4 vCPUs (AMD EPYC).", "Our DFT code, r²SCAN single point, 14 runs: from 8 s (6 atoms, 7×7×7 k-mesh, light settings) to 49 s (12 atoms, 216 k-points, spin-polarised, light settings) on 4 vCPUs (Intel Xeon), summing to 3.5 min.", "Our DFT code, r²SCAN single point (12 atoms, 256 k-points, spin-polarised, light settings): 20 s on 16 vCPUs (Intel Xeon).", "Our DFT code, r²SCAN relaxation (6 atoms, 7×7×7 k-mesh, 5 steps): 14 s on 4 vCPUs (Intel Xeon).", "Our DFT code, r²SCAN single point with band energies (6 atoms, 7×7×7 k-mesh, bands at 72 k-points): 14 s on 4 vCPUs (Intel Xeon).", "Our DFT code, r²SCAN single point with density of states (6 atoms, 6×6×6 k-mesh, 12×12×12 k-mesh for the density of states): 15 s on 4 vCPUs (Intel Xeon).", "Our DFT code, r²SCAN+SOC single point with density of states (6 atoms, 6×6×6 k-mesh, 12×12×12 k-mesh for the density of states): 18 s on 16 vCPUs (Intel Xeon).", "Together these used 28 vCPU-minutes."]}}